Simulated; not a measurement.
{"formula": "V2Ru3Ga", "space_group": "P4/mmm", "property": "magnetic moments under pressure", "method": {"name": "r²SCAN, from cells of slightly less and more volume with the shape and atoms relaxed, at 0 K", "program": "dft", "known_error": "In our tests of r²SCAN on three strongly magnetic metals, the net moment's fall with pressure was within 12% of the measured one in two of them, but three times too small in YFe₂, and in 29 crystals whose d ln m/d ln V was 1 or more, another meta-GGA found no magnetic order in half, and typically differed by a factor of two in the rest."}, "caution": "The crystal's structure or ground state is in some doubt; see the notes after the results.", "structure": {"cell": {"a": 2.992, "c": 8.963}, "sites": [["V", "2g", 0, 0, 0.1693], ["Ru", "1c", 0.5, 0.5, 0], ["Ru", "2h", 0.5, 0.5, 0.3283], ["Ga", "1b", 0, 0, 0.5]], "relaxed_in": "r²SCAN", "starting_structure": "a calculated one from the Alexandria database"}, "values": {"log_moment_slope_with_log_volume": 8.07, "hydrostatic_bulk_modulus_GPa": 248}, "ground_state": {"method": "r²SCAN", "program": "dft", "energy_above_hull_meV_per_atom": 43, "magnetic_order": "ferromagnetic", "kind_of_order_is_decided_in_this_method": false}, "notes_on_the_results": {"notes": ["With 2% less and more volume (steps of 0.02 in ln V), and the shape and atoms relaxed, in the same magnetic order, the pressure changes by +5.22 and −4.72 GPa, which is a bulk modulus of 248 GPa. Each 1% of volume changes a by 0.33% and c by 0.35%.", "The integral of the spin density's size, which is 0.20 μB per atom, changes by −15.81% when squeezed and by +16.49% when stretched, so d ln m/d ln V is 8.07. The net moment changes by −0.104 and +0.107 μB per formula unit.", "The remaining notes are on the crystal's structure and ground state.", "The magnetic order is undecided, since the lowest states are too close to rank with confidence. DFT often gives a metal weak moments that the real one lacks, so this one's may not be real."]}, "run_times": {"this_property": ["r²SCAN relaxation in a fixed cell, 5 runs (6 atoms, 1,152 k-points, spin-polarised): from 8 s (2 steps) to 18 s (3 steps) on 16 vCPUs (AMD EPYC), summing to 74 s."]}}